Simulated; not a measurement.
{"formula": "HfV2", "space_group": "Fd-3m", "property": "magnetic order and moments", "units": {"net spin moment": "μB per formula unit", "spin moment of V": "μB"}, "notes": ["An atom's calculated moment is the spin within a sphere whose radius is about 0.4 of its shortest bond. That isn't what is measured: in an ionic crystal it leaves out part of the ion's spin, a tenth in one test. So no difference from a measured moment is worked out.", "The measured volume is a single paper's, mostly at room temperature, and other papers' can differ from it by 1 or 2%.", "A ground state's magnetic order is among collinear orders.", "A ground state's net spin moment is of the spins alone.", "A ground state's spin moment of V is of the spin within an atomic sphere.", "A hybrid's magnetic order is among a few collinear orders from r²SCAN's search.", "The starting structure is a measured one from the Crystallography Open Database, with 6 atoms in the primitive cell.", "Each ground state has the lowest of a few collinear magnetic orders, which needn't be the real crystal's.", "A method without structure_from relaxed the crystal itself. Its time sums all of its runs on this crystal, with any search of magnetic orders. A method with structure_from starts from that ground state, whose runs its time leaves out, and so does one with relaxed_again_from, which then relaxes the crystal by its own method. Runs on elements and free atoms, which many crystals share, are mostly left out too. Machines differ, so like runs' times can differ severalfold. K-points are counted before symmetry."], "calculated": {"the local density approximation": [{"method": "LDA", "program": "our DFT code", "values": {"magnetic order": "none", "net spin moment": 0.0, "spin moment of V": 0.0}, "volume_above_measured_percent": -10.0, "vCPU_hours": 0.53, "longest_run": "Our DFT code, LDA single point (12 atoms, 216 k-points, spin-polarised, light settings): 2.2 min on 4 vCPUs (Intel Xeon)"}], "GGAs": [{"method": "AM05", "program": "VASP 6.6.1", "values": {"magnetic order": "none", "net spin moment": 0.0, "spin moment of V": 0.0}, "volume_above_measured_percent": -6.7}, {"method": "BLYP", "program": "our DFT code", "values": {"magnetic order": "none", "net spin moment": 0.0, "spin moment of V": 0.0}, "volume_above_measured_percent": -0.1, "vCPU_hours": 0.66, "longest_run": "Our DFT code, BLYP single point (12 atoms, 216 k-points, spin-polarised, light settings): 3.2 min on 4 vCPUs (Intel Xeon)"}, {"method": "PBE", "program": "VASP 6.6.1", "values": {"magnetic order": "none", "net spin moment": 0.0, "spin moment of V": 0.0}, "volume_above_measured_percent": -2.8}, {"method": "PBE", "program": "our DFT code", "values": {"magnetic order": "none", "net spin moment": 0.0, "spin moment of V": 0.0}, "volume_above_measured_percent": -2.8, "vCPU_hours": 0.57, "longest_run": "Our DFT code, PBE single point (12 atoms, 256 k-points, spin-polarised, light settings): 2.1 min on 4 vCPUs (Intel Xeon)"}, {"method": "PBEsol", "program": "our DFT code", "values": {"magnetic order": "none", "net spin moment": 0.0, "spin moment of V": 0.0}, "volume_above_measured_percent": -6.7, "vCPU_hours": 0.53, "longest_run": "Our DFT code, PBEsol single point (12 atoms, 256 k-points, spin-polarised, light settings): 2.1 min on 4 vCPUs (Intel Xeon)"}, {"method": "PBEsol", "program": "VASP 6.6.1", "values": {"magnetic order": "none", "net spin moment": 0.0, "spin moment of V": 0.0}, "volume_above_measured_percent": -6.6}, {"method": "revPBE", "program": "our DFT code", "qualified_as": {"magnetic order": "undecided"}, "values": {"magnetic order": "ferromagnetic", "net spin moment": 0.89, "spin moment of V": 0.24}, "volume_above_measured_percent": -0.9, "vCPU_hours": 0.74, "longest_run": "Our DFT code, revPBE single point (12 atoms, 256 k-points, spin-polarised, light settings): 3.2 min on 4 vCPUs (Intel Xeon)"}, {"method": "RPBE", "program": "our DFT code", "qualified_as": {"magnetic order": "undecided"}, "values": {"magnetic order": "ferromagnetic", "net spin moment": 1.08, "spin moment of V": 0.3}, "volume_above_measured_percent": -0.2, "vCPU_hours": 0.68, "longest_run": "Our DFT code, RPBE single point (12 atoms, 256 k-points, spin-polarised, light settings): 2.5 min on 4 vCPUs (Intel Xeon)"}], "GGAs with dispersion forces": [{"method": "BEEF-vdW", "program": "VASP 6.6.1", "values": {"magnetic order": "none", "net spin moment": 0.0, "spin moment of V": 0.0}, "volume_above_measured_percent": -2.5}, {"method": "optB86b-vdW", "program": "VASP 6.6.1", "values": {"magnetic order": "none", "net spin moment": 0.0, "spin moment of V": 0.0}, "volume_above_measured_percent": -5.5}, {"method": "optB88-vdW", "program": "VASP 6.6.1", "values": {"magnetic order": "none", "net spin moment": 0.0, "spin moment of V": 0.0}, "volume_above_measured_percent": -4.4}, {"method": "PBE+D3", "program": "our DFT code", "values": {"magnetic order": "none", "net spin moment": 0.0, "spin moment of V": 0.0}, "volume_above_measured_percent": -6.7, "vCPU_hours": 0.54, "longest_run": "Our DFT code, PBE+D3 single point (12 atoms, 256 k-points, spin-polarised, light settings): 2.2 min on 4 vCPUs (Intel Xeon)"}, {"method": "rev-vdW-DF2", "program": "VASP 6.6.1", "values": {"magnetic order": "none", "net spin moment": 0.0, "spin moment of V": 0.0}, "volume_above_measured_percent": -5.3}, {"method": "revPBE+D3", "program": "our DFT code", "values": {"magnetic order": "none", "net spin moment": 0.0, "spin moment of V": 0.0}, "volume_above_measured_percent": -8.3, "vCPU_hours": 0.49, "longest_run": "Our DFT code, revPBE+D3 single point (12 atoms, 216 k-points, spin-polarised, light settings): 2.5 min on 4 vCPUs (Intel Xeon)"}, {"method": "rVV10", "program": "VASP 6.6.1", "values": {"magnetic order": "none", "net spin moment": 0.0, "spin moment of V": 0.0}, "volume_above_measured_percent": -1.7}, {"method": "vdW-DF-cx", "program": "VASP 6.6.1", "values": {"magnetic order": "none", "net spin moment": 0.0, "spin moment of V": 0.0}, "volume_above_measured_percent": -6.5}, {"method": "vdW-DF2", "program": "VASP 6.6.1", "values": {"magnetic order": "none", "net spin moment": 0.0, "spin moment of V": 0.0}, "volume_above_measured_percent": 1.7}, {"method": "vdW-DF3-opt2", "program": "VASP 6.6.1", "values": {"magnetic order": "none", "net spin moment": 0.0, "spin moment of V": 0.0}, "volume_above_measured_percent": -5.7}], "meta-GGAs": [{"method": "LAK", "program": "VASP 6.6.1", "qualified_as": {"net spin moment": "in its own antiferromagnetic order"}, "values": {"magnetic order": "antiferromagnetic", "net spin moment": 0.0, "spin moment of V": 1.4}, "volume_above_measured_percent": 5.9}, {"method": "MS2", "program": "VASP 6.6.1", "qualified_as": {"magnetic order": "undecided", "net spin moment": "in its own antiferromagnetic order"}, "notes": ["In our tests on magnetic metals, MS2's runs in VASP on one structure settled in states up to 0.17 eV per atom apart."], "values": {"magnetic order": "antiferromagnetic", "net spin moment": 0.0, "spin moment of V": 0.47}, "volume_above_measured_percent": -4.8}, {"method": "revTPSS", "program": "VASP 6.6.1", "values": {"magnetic order": "none", "net spin moment": 0.0, "spin moment of V": 0.0}, "volume_above_measured_percent": -5.7}, {"method": "r²SCAN", "program": "our DFT code", "qualified_as": {"net spin moment": "in its own antiferromagnetic order"}, "notes": ["In our tests r²SCAN made most magnetic metals' net moments too large, a few by over half. A weak moment can be several times too large, and even a large one may not be real."], "values": {"magnetic order": "antiferromagnetic", "net spin moment": 0.0, "spin moment of V": 1.07}, "volume_above_measured_percent": -0.2, "vCPU_hours": 4.7, "H100_GPU_hours": 0.0042, "longest_run": "Our DFT code, r²SCAN relaxation (12 atoms, 245 k-points, spin-polarised, 9 steps): 4.8 min on 16 vCPUs (Intel Xeon)"}, {"method": "r²SCAN", "program": "VASP 6.6.1", "qualified_as": {"net spin moment": "in its own antiferromagnetic order"}, "notes": ["In our tests r²SCAN made most magnetic metals' net moments too large, a few by over half. A weak moment can be several times too large, and even a large one may not be real."], "values": {"magnetic order": "antiferromagnetic", "net spin moment": 0.0, "spin moment of V": 1.06}, "volume_above_measured_percent": -0.3}, {"method": "r²SCAN", "program": "ABINIT 10.8.3", "qualified_as": {"net spin moment": "in its own antiferromagnetic order"}, "notes": ["In our tests r²SCAN made most magnetic metals' net moments too large, a few by over half. A weak moment can be several times too large, and even a large one may not be real."], "values": {"magnetic order": "antiferromagnetic", "net spin moment": 0.0, "spin moment of V": 1.08}, "volume_above_measured_percent": 0.1}, {"method": "r²SCAN+D3", "program": "our DFT code", "qualified_as": {"magnetic order": "undecided"}, "notes": ["In our tests, without D3, r²SCAN made most magnetic metals' net moments too large, a few by over half. A weak moment can be several times too large, and even a large one may not be real."], "values": {"magnetic order": "ferrimagnetic", "net spin moment": 0.79, "spin moment of V": 1.31}, "volume_above_measured_percent": -2.9, "vCPU_hours": 3.9, "longest_run": "Our DFT code, r²SCAN+D3 single point (12 atoms, 216 k-points, spin-polarised, light settings): 2.8 min on 4 vCPUs (Intel Xeon)", "notes_on_the_results": {"notes": ["Its ground state is ferrimagnetic by opposed spins, unequal in size or number, on sites that are all alike in the starting structure."]}}, {"method": "r²SCAN+D4", "program": "our DFT code", "qualified_as": {"net spin moment": "in its own antiferromagnetic order"}, "notes": ["In our tests, without D4, r²SCAN made most magnetic metals' net moments too large, a few by over half. A weak moment can be several times too large, and even a large one may not be real."], "values": {"magnetic order": "antiferromagnetic", "net spin moment": 0.0, "spin moment of V": 1.04}, "volume_above_measured_percent": -0.8, "vCPU_hours": 5.4, "longest_run": "Our DFT code, r²SCAN+D4 single point (12 atoms, 216 k-points, spin-polarised, light settings): 3.9 min on 4 vCPUs (Intel Xeon)"}, {"method": "r²SCAN+rVV10", "program": "our DFT code", "notes": ["In our tests, without rVV10, r²SCAN made most magnetic metals' net moments too large, a few by over half. A weak moment can be several times too large, and even a large one may not be real."], "values": {"magnetic order": "ferrimagnetic", "net spin moment": 0.38, "spin moment of V": 1.16}, "volume_above_measured_percent": -1.3, "vCPU_hours": 9.2, "longest_run": "Our DFT code, r²SCAN+rVV10 relaxation (12 atoms, 245 k-points, spin-polarised, 17 steps): 8.8 min on 16 vCPUs (Intel Xeon)", "notes_on_the_results": {"notes": ["Its relaxed structure has space group I4_122, to within 0.1 Å.", "Its ground state is ferrimagnetic by opposed spins, unequal in size or number, on sites that are all alike in the starting structure."]}}, {"method": "SCAN", "program": "VASP 6.6.1", "qualified_as": {"net spin moment": "in its own antiferromagnetic order"}, "values": {"magnetic order": "antiferromagnetic", "net spin moment": 0.0, "spin moment of V": 0.96}, "volume_above_measured_percent": -2.8}], "hybrid functionals": [{"method": "B3LYP", "program": "our DFT code", "qualified_as": {"magnetic order": "its energy against the other sort of order wasn't established", "net spin moment": "in its own antiferromagnetic order"}, "values": {"magnetic order": "antiferromagnetic", "net spin moment": 0.0, "spin moment of V": 1.59}, "volume_above_measured_percent": 4.8, "vCPU_hours": 47, "H100_GPU_hours": 0.0042, "longest_run": "Our DFT code, B3LYP relaxation (12 atoms, 64 k-points, spin-polarised, 8 steps): 29 min on 16 vCPUs (AMD EPYC)"}, {"method": "HSE06", "program": "our DFT code", "qualified_as": {"magnetic order": "its energy against the other sort of order wasn't established", "net spin moment": "in its own antiferromagnetic order"}, "values": {"magnetic order": "antiferromagnetic", "net spin moment": 0.0, "spin moment of V": 1.73}, "volume_above_measured_percent": 3.7, "vCPU_hours": 22, "H100_GPU_hours": 0.0042, "longest_run": "Our DFT code, HSE06 relaxation (12 atoms, 64 k-points, spin-polarised, 6 steps): 34 min on 16 vCPUs (AMD EPYC)"}, {"method": "HSE06+D3", "program": "our DFT code", "qualified_as": {"magnetic order": "its energy against the other sort of order wasn't established", "net spin moment": "in its own antiferromagnetic order"}, "values": {"magnetic order": "antiferromagnetic", "net spin moment": 0.0, "spin moment of V": 1.57}, "volume_above_measured_percent": -2.6, "vCPU_hours": 20, "longest_run": "Our DFT code, HSE06+D3 relaxation (12 atoms, 64 k-points, spin-polarised, 7 steps): 26 min on 16 vCPUs (AMD EPYC)"}, {"method": "HSEsol", "program": "our DFT code", "qualified_as": {"magnetic order": "its energy against the other sort of order wasn't established", "net spin moment": "in its own antiferromagnetic order"}, "values": {"magnetic order": "antiferromagnetic", "net spin moment": 0.0, "spin moment of V": 1.58}, "volume_above_measured_percent": -0.1, "vCPU_hours": 17, "H100_GPU_hours": 0.0042, "longest_run": "Our DFT code, HSEsol relaxation (12 atoms, 64 k-points, spin-polarised, 9 steps): 23 min on 16 vCPUs (AMD EPYC)"}, {"method": "PBE0", "program": "our DFT code", "qualified_as": {"magnetic order": "its energy against the other sort of order wasn't established", "net spin moment": "in its own antiferromagnetic order"}, "values": {"magnetic order": "antiferromagnetic", "net spin moment": 0.0, "spin moment of V": 1.73}, "volume_above_measured_percent": 3.8, "vCPU_hours": 29, "H100_GPU_hours": 0.0042, "longest_run": "Our DFT code, PBE0 relaxation (12 atoms, 64 k-points, spin-polarised, 8 steps): 33 min on 16 vCPUs (AMD EPYC)"}, {"method": "r²SCAN0", "program": "our DFT code", "qualified_as": {"magnetic order": "its energy against the other sort of order wasn't established", "net spin moment": "in its own antiferromagnetic order"}, "values": {"magnetic order": "antiferromagnetic", "net spin moment": 0.0, "spin moment of V": 1.96}, "volume_above_measured_percent": 5.6, "vCPU_hours": 24, "H100_GPU_hours": 0.0042, "longest_run": "Our DFT code, r²SCAN0 single point (12 atoms, 64 k-points, spin-polarised): 27 min on 16 vCPUs (Intel Xeon)"}, {"method": "r²SCANh", "program": "our DFT code", "qualified_as": {"magnetic order": "its energy against the other sort of order wasn't established", "net spin moment": "in its own antiferromagnetic order"}, "values": {"magnetic order": "antiferromagnetic", "net spin moment": 0.0, "spin moment of V": 1.6}, "volume_above_measured_percent": 2.5, "vCPU_hours": 16, "H100_GPU_hours": 0.0042, "longest_run": "Our DFT code, r²SCANh relaxation (12 atoms, 64 k-points, spin-polarised, 6 steps): 14 min on 16 vCPUs (Intel Xeon)"}]}, "without_a_value": [{"methods": ["PBE+U in our DFT code"], "why": "Our set-up doesn't run it: PBE+U's Hubbard U and elements' energies were fitted to oxides, and don't hold in an alloy."}, {"methods": ["r²SCAN-L in VASP"], "why": "It gave no result. The electrons did not reach self-consistency."}, {"methods": ["OFR2 in VASP"], "why": "It gave no result. The electrons settled in another state when the bands were calculated."}], "notes_on_the_results": {"notes_on_several_methods": [{"methods": ["LAK", "r²SCAN", "r²SCAN+D4", "SCAN"], "note": "Its relaxed structure has space group I4_1/amd, to within 0.1 Å."}, {"methods": ["B3LYP", "HSE06", "HSE06+D3", "HSEsol", "PBE0", "r²SCAN0", "r²SCANh"], "note": "Its relaxed structure has space group I4_1/amd."}]}}